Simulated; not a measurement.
{"formula": "Cs2Li2HfSe4", "space_group": "C222", "property": "orbital make-up of the electronic states", "method": {"name": "r²SCAN+rVV10, with Löwdin's projections of the states", "program": "our DFT code", "known_error": "In our tests on 61 crystals, our DFT code and VASP agreed within 0.05 eV on a centre and 1 point on a share nine times in ten, but another choice of orbitals often changes a share by 10 to 60% of itself, and typically moves a centre by 0.1 eV, or by 0.3 for an early metal's d and 0.7 for a metal's p."}, "notes": ["Our DFT code projects the states on free atoms' orbitals, made orthogonal by Löwdin's method, and our own script averages over energy, so counts and shares are approximate.", "A shell's centre is the mean energy of the middle 80% of its filled states, over all its element's atoms, and its marks are the means around their 10% and 90% points. Its count includes its share of the bonds, so a formally empty shell has one too.", "Energies are from the valence-band top, and states are counted down to −17 eV. A shell may have gaps between its marks, so its centre is a mean and needn't be a level. Weight in a distant band can pull a mark far out, and the centre too.", "The shares of the highest filled and the lowest empty state are means over any states that are degenerate with them. Those within 0.3 eV can differ, since a flatter band nearby can outweigh that state.", "The rest of the states lies in shells that aren't named, such as most elements' outer s, or in no orbital, as between the atoms. At the lowest empty state it is so large that the named shells are a poor description. Most metals' empty p shells aren't projected on, so their neighbours' counts and shares take in part of that weight.", "The empty d shell of Cs isn't projected on, so the other atoms' shares take in part of that weight.", "These states are calculated without spin–orbit coupling, which would split Cs 5p, Hf 5d and Se 4p.", "The remaining notes are on the crystal's structure and ground state.", "The gap in r²SCAN+rVV10 is typically 20 to 30% too narrow, by our tests."], "values": {"filled_shells": {"Cs 5p": {"electrons_per_atom": 6.0, "centre_eV": -8.01, "lower_mark_eV": -8.2, "upper_mark_eV": -7.8}, "Hf 5d": {"electrons_per_atom": 2.9, "centre_eV": null, "lower_mark_eV": null, "upper_mark_eV": -1.3}, "Se 4p": {"electrons_per_atom": 4.9, "centre_eV": -1.46, "lower_mark_eV": -2.5, "upper_mark_eV": -0.5}}, "shares_within_0.3_eV_of_the_valence_band_top_percent": {"Se 4p": 97, "Hf 5d": 1, "the rest": 2}, "shares_within_0.3_eV_of_the_conduction_band_bottom_percent": {"Hf 5d": 49, "Se 4p": 14, "the rest": 37}, "shares_of_the_highest_filled_state_percent": {"Se 4p": 98, "Hf 5d": 1, "the rest": 1}, "shares_of_the_lowest_empty_state_percent": {"Hf 5d": 40, "Se 4p": 13, "the rest": 47}}, "structure": {"cell": {"a": 6.3, "b": 14.085, "c": 6.292}, "sites": [["Cs", "4k", 0.25, 0.25, 0.269], ["Li", "2a", 0, 0, 0], ["Li", "2c", 0.5, 0, 0.5], ["Hf", "2b", 0, 0.5, 0], ["Se", "8l", 0.2341, 0.4021, 0.767]], "relaxed_in": "r²SCAN+rVV10", "starting_structure": "a calculated one, made by putting other elements into a structure from the Materials Project or the Crystallography Open Database and relaxing it with the learned potential PET-OMat"}, "ground_state": {"method": "r²SCAN+rVV10", "program": "our DFT code", "energy_above_hull_meV_per_atom": 16, "magnetic_order": "none"}, "notes_on_the_results": {"notes": ["Part of Hf 5d lies far down, among the s bands, which pull its lower mark down to −8.5 eV, and can pull its centre too, which comes out at −2.10 eV, so neither is given as a value.", "The highest energy at which Cs 5p holds most of the states is −7.76 eV, and the next band begins 4.85 eV above that."]}, "run_times": {"this_property": ["Our DFT code, r²SCAN+rVV10 single point with density of states (9 atoms, 100 k-points, 900-point k-mesh for the density of states): 23 s on 16 vCPUs (AMD EPYC)."]}}